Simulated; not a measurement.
{"formula": "C3H7NO2S", "space_group": "P2_12_12_1", "property": "spin–orbit splittings at the band edges", "method": {"name": "r²SCAN with spin–orbit coupling", "program": "dft", "known_error": "In our tests on 11 semiconductors with no atom heavier than tellurium, r²SCAN's split-off energies were typically 5% under the measured ones (in Carrier and Wei, arXiv:cond-mat/0403409), while its gaps are usually too narrow, and its spin splittings have had only one test against measurement (Sakano et al., arXiv:1205.3005)."}, "notes": ["The bands, and so the gap, were made self-consistent with spin–orbit coupling, with no atom moved.", "Coordinates of k are in the reciprocal axes of the conventional cell.", "The remaining notes are on the crystal's structure and ground state.", "In a crystal of molecules, the gap in r²SCAN+rVV10 was typically 35 to 45% narrower than by G₀W₀ in our tests."], "structure": {"cell": {"a": 5.388, "b": 8.068, "c": 11.86}, "sites": [["C", "4a", 0.109, 0.1153, 0.1808], ["C", "4a", 0.1733, 0.5957, 0.3227], ["C", "4a", 0.2489, 0.4376, 0.3837], ["H", "4a", 0.0146, 0.2642, 0.8697], ["H", "4a", 0.0505, 0.5626, 0.8965], ["H", "4a", 0.1002, 0.8306, 0.0143], ["H", "4a", 0.2043, 0.3305, 0.3318], ["H", "4a", 0.2436, 0.5882, 0.2365], ["H", "4a", 0.2333, 0.85, 0.3359], ["H", "4a", 0.2504, 0.7508, 0.4606], ["O", "4a", 0.2015, 0.2291, 0.121], ["O", "4a", 0.2278, 0.0169, 0.2415], ["N", "4a", 0.2095, 0.2578, 0.876], ["S", "4a", 0.1052, 0.4115, 0.522]], "relaxed_in": "r²SCAN+rVV10", "starting_structure": "a measured one from the Crystallography Open Database"}, "values": {"r²SCAN_gap_without_the_coupling_eV": 5.12, "r²SCAN_gap_with_the_coupling_eV": 5.12, "valence_top_at": "near k = (0.42, 0.25, 0)", "conduction_bottom_at": "near k = (0.25, 0, 0)", "valence_spin_splitting_meV": 5, "conduction_spin_splitting_meV": 0}, "measured": ["Measured: optical gap 4.62 eV (powder, UV transmission in KBr pellet).", "Measured: optical gap 4.68 eV (powder, UV transmission in KBr pellet)."], "ground_state": {"method": "r²SCAN+rVV10", "program": "dft", "energy_above_hull_meV_per_atom": 119, "magnetic_order": "none"}, "notes_on_the_results": {"notes": ["Without the coupling, neither edge is a threefold level that lies clear of the other bands, so no split-off energy is given.", "Spins at the valence edge: the band's two branches lie 5.0 meV apart. The edge is a valley away from the k-points at which time reversal makes them meet, so it has no linear coefficient.", "Spins at the conduction edge: the band's two branches lie within 1 meV of each other. The edge is a valley away from the k-points at which time reversal makes them meet, so it has no linear coefficient. Of such points the band comes nearest to the edge at Γ, 71 meV higher, near which its branches part by 2αk, with α of 0.05 eV Å along [0 1 0] and next to nothing across it."]}, "run_times": {"this_property": ["r²SCAN single point (56 atoms, 24 k-points): 29 s on 4 vCPUs (AMD EPYC).", "r²SCAN single point (56 atoms, 90 k-points): 18 s on 16 vCPUs (AMD EPYC).", "r²SCAN single point with band energies, 3 runs (56 atoms, 24 k-points): from 17 s (bands at 29 k-points) to 32 s (bands at 60 k-points) on 16 vCPUs (AMD EPYC), summing to 67 s.", "r²SCAN+SOC single point with band energies (56 atoms, 24 k-points, with a search for the band edges over many further k-points): 2.0 min on 16 vCPUs (AMD EPYC).", "Together these used 56 vCPU-minutes."]}}